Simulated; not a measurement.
{"formula": "Ba3Fe2HfO8", "space_group": "P-3m1", "property": "Bader charges", "method": {"name": "r²SCAN+U (U = 2.5 eV on Fe), with Bader's analysis of the density", "program": "our DFT code", "known_error": "In our tests on over 100 crystals, our DFT code's and VASP's mean charges of an element differed by 0.01 e in the median, and by about 0.3 e at most, in perchlorates, where our DFT code's match a calculation with all the electrons."}, "notes": ["Sites are numbered by element in the order of the structure's list, and are given only where an element's atoms differ by 0.05 e or more.", "A Bader charge is not an oxidation state: in a salt it's usually smaller, and in an alloy it also counts how the atoms share the space.", "Our own script averages the atoms' charges, and gives any maximum of the density on a bond between two like atoms of a non-metal or metalloid to those atoms.", "The values leave out spin–orbit coupling.", "The remaining notes are on the crystal's structure and ground state.", "In our tests on oxides, the gap in r²SCAN with a U missed measured ones by 0.5 eV on average, and was about as often too wide as too narrow.", "r²SCAN+U can choose the wrong magnetic order, or give one to a crystal that really has none."], "structure": {"cell": {"a": 5.867, "c": 7.476}, "sites": [["Ba", "1a", 0, 0, 0], ["Ba", "2d", "1/3", "2/3", 0.3405], ["Fe", "2d", "1/3", "2/3", 0.7778], ["Hf", "1b", 0, 0, 0.5], ["O", "2d", "1/3", "2/3", 0.0169], ["O", "6i", 0.1636, 0.8364, 0.6676]], "relaxed_in": "r²SCAN+U (U = 2.5 eV on Fe)", "starting_structure": "a calculated one from the Alexandria database"}, "values": {"mean_charges_e": {"Ba": 1.58, "Fe": 1.75, "Hf": 2.67, "O": -1.36}, "charges_of_unlike_sites_e": {"Ba1": 1.64, "Ba2": 1.55, "O1": -1.3, "O2": -1.39}, "mean_basin_volumes_Å3": {"Ba": 23.8, "Fe": 9.6, "Hf": 9.8, "O": 15.3}}, "ground_state": {"method": "r²SCAN+U", "program": "our DFT code", "energy_above_hull_meV_per_atom": 65, "magnetic_order": "antiferromagnetic"}, "run_times": {"this_property": ["Our DFT code, r²SCAN+U single point with Bader charges (14 atoms, 240 k-points, spin-polarised): 27 s on 16 vCPUs (AMD EPYC)."]}}